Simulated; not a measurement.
{"formula": "CsMn2V2O7Cl", "space_group": "Pma2", "property": "band gap", "method": {"name": "HSE06, without phonons or spin–orbit coupling", "program": "dft", "known_error": "In our tests on 44 magnetic insulators of 3d metals, HSE06 missed the measured gap, mostly an edge of absorption, by 0.7 eV on average, and was usually too wide."}, "notes": ["Whether the gap is direct is judged in the zone of the magnetic cell, which is twice as large as the crystal's primitive cell and folds its bands.", "Excitations within a partly filled d shell can absorb light far below this gap.", "The remaining notes are on the crystal's structure and ground state.", "r²SCAN+U can choose the wrong magnetic order, or give one to a crystal that really has none."], "structure": {"cell": {"a": 14.924, "b": 5.546, "c": 5.311}, "sites": [["Cs", "2c", 0.25, 0.0393, 0], ["Mn", "2a", 0, 0, 0.4132], ["Mn", "2b", 0, 0.5, 0.0308], ["V", "4d", 0.1366, 0.5178, 0.5061], ["O", "2c", 0.25, 0.4246, 0.4539], ["O", "4d", 0.0688, 0.3259, 0.3379], ["O", "4d", 0.1139, 0.5027, 0.815], ["O", "4d", 0.1203, 0.8006, 0.4036], ["Cl", "2a", 0, 0, 0.8958]], "relaxed_in": "r²SCAN+U (U = 1.7 eV on Mn and 1 eV on V)", "starting_structure": "a calculated one from the Materials Project"}, "values": {"band_gap_eV": 3.16, "gap_type": "indirect, but nearly direct", "least_direct_gap_eV": 3.19, "sizes_of_the_largest_moments_within_atomic_spheres_μB": {"Mn": 4.16}}, "ground_state": {"method": "r²SCAN+U", "program": "dft", "energy_above_hull_meV_per_atom": 3, "band_gap_eV": 2.19, "magnetic_order": "antiferromagnetic"}, "run_times": {"this_property": ["HSE06 single point with band energies (52 atoms, 8 k-points, bands at 5 k-points, spin-polarised): 5.0 min on 32 vCPUs (AMD EPYC)."]}}